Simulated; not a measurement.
{"formula": "BaY2PdO5", "space_group": "P4/mbm", "property": "electric field gradients and quadrupole couplings", "method": {"name": "r²SCAN", "program": "dft", "known_error": "In our tests on 74 crystals, 83 quadrupole couplings of various elements lay typically 10% from the measured ones, and within 25% four times in five, though small ones can be far off."}, "notes": ["The gradients are for atoms at rest. Vzz is the tensor's principal value of largest size. A coupling is the size of eQVzz/h, for the isotope's tabulated quadrupole moment Q (Stone, IAEA, INDC(NDS)-0833, 2021). A site's number counts its element's sites in the structure's order.", "The remaining notes are on the crystal's structure and ground state.", "In our tests on compounds of Rh, Ir, Pd, Pt or Au with oxygen or a halogen, the gap in r²SCAN was typically 30 to 50% narrower than HSE06's, which may itself be too wide."], "structure": {"cell": {"a": 6.526, "c": 5.86}, "sites": [["Ba", "2a", 0, 0, 0], ["Y", "4h", 0.1736, 0.6736, 0.5], ["Pd", "2d", 0, 0.5, 0], ["O", "2b", 0, 0, 0.5], ["O", "8k", 0.3593, 0.8593, 0.2587]], "relaxed_in": "r²SCAN", "starting_structure": "a measured one from the Crystallography Open Database"}, "values": {"sites": {"Ba": {"Vzz_1e21_V_per_m2": -8.32, "asymmetry": 0.0, "isotope": "137Ba", "quadrupole_coupling_size_MHz": 47.5, "highest_NQR_line_MHz": 23.7}, "Y": {"Vzz_1e21_V_per_m2": 5.16, "asymmetry": 0.02}, "Pd": {"Vzz_1e21_V_per_m2": null}, "O1": {"Vzz_1e21_V_per_m2": -1.21, "asymmetry": 0.0, "Vzz_axis": "along c", "isotope": "17O", "quadrupole_coupling_size_MHz": 0.752, "highest_NQR_line_MHz": 0.226}, "O2": {"Vzz_1e21_V_per_m2": 7.46, "asymmetry": 0.1, "Vzz_axis": "towards a neighbouring Pd", "isotope": "17O", "quadrupole_coupling_size_MHz": 4.62, "highest_NQR_line_MHz": 1.38}}}, "ground_state": {"method": "r²SCAN", "program": "dft", "energy_above_hull_meV_per_atom": 0, "magnetic_order": "none"}, "notes_on_the_results": {"notes": ["In 10²¹ V/m², Vzz comes out as +4.93 (asymmetry 0.16) at Pd. That isn't given as a value, since it's what is left of large parts that cancel, on which our codes have disagreed.", "By Löwdin's projections, O1's p orbital along the axis of Vzz holds 1.70 electrons, and the two across it 1.66 each on average; O2's p orbital along the axis of Vzz holds 1.54 electrons, and the two across it 1.72 each on average. These counts move charge from anions to cations, so they compare only between sites with like neighbours, and to about 0.03 electron. So small an imbalance says little about the gradient."]}, "run_times": {"this_property": ["r²SCAN single point with electric field gradients (18 atoms, 144 k-points): 16 s on 4 vCPUs (Intel Xeon).", "r²SCAN single point (18 atoms, 144 k-points): 21 s on 4 vCPUs (Intel Xeon).", "Together these used 2.5 vCPU-minutes."]}}